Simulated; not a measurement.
{"formula": "Ho3Co2Ge4", "space_group": "C2/m", "property": "plasma frequency and Fermi velocity", "method": {"name": "r²SCAN", "program": "Our DFT code and BoltzTraP2 26.3.1", "known_error": "In our tests on 28 metals, its plasma frequencies missed the measured ones by 13% in the median and were mostly too high, most of all in the magnets Fe and FeSn, at 1.7 and 2.6 times the measured."}, "notes": ["BoltzTraP2 interpolated the bands from 8152 irreducible k-points. The sums over the Fermi surface are at 300 K, without spin–orbit coupling, averaged over magnetic domains. The plasma frequency is Drude's, unscreened. All electrons are taken to have one mean free path λ, which isn't calculated. Correlations that make electrons heavier are left out.", "These are the figures of the magnetic order that is given, and can change much with that order.", "The remaining notes are on the crystal's structure and ground state.", "Ho is calculated as trivalent, with its 4f electrons held in the core, so their moment and levels are left out. Its PAW file is pslibrary's, regenerated with an added f projector that was set by agreement with VASP.", "r²SCAN puts the magnetic metals Cr, Fe and Co too low in energy beside many of their compounds, so one that has been made can seem unstable, most of all where that element is among its competing phases.", "r²SCAN can give a metal moments that are too large, or that the real one lacks, and can choose the wrong order."], "structure": {"cell": {"a": 10.53, "b": 4.14, "c": 7.989, "beta": 107.95}, "sites": [["Ho", "2a", 0, 0, 0], ["Ho", "4i", 0.3742, 0, 0.3088], ["Co", "4i", 0.3113, 0, 0.6332], ["Ge", "4i", 0.0957, 0, 0.4], ["Ge", "4i", 0.2906, 0, 0.9213]], "relaxed_in": "r²SCAN", "starting_structure": "a calculated one from the Materials Project"}, "values": {"plasma_frequency_eV": 2.24, "rms_fermi_velocity_1e5_m_per_s": 2.78, "resistivity_times_mean_free_path_1e-16_ohm_m2": 30.1, "lowest_plasma_frequency_eV": 1.74, "highest_plasma_frequency_eV": 2.58, "resistivity_times_mean_free_path_along_best_axis_1e-16_ohm_m2": 23.6, "resistivity_times_mean_free_path_along_worst_axis_1e-16_ohm_m2": 45.8}, "ground_state": {"method": "r²SCAN", "program": "our DFT code", "energy_above_hull_meV_per_atom": 8, "magnetic_order_without_4f_moments": "antiferromagnetic"}, "notes_on_the_results": {"notes": ["The plasma frequency is 2.58 eV at 19° from a, 2.31 along b and 1.74 at 19° from the normal to the ab plane, with a root mean square of 2.24. On their own k-mesh, these sums have 0.45 states per eV and atom at the Fermi level.", "The resistivity times λ is 23.6 × 10⁻¹⁶ Ω m² at 17° from a, 28.0 along b and 45.8 at 17° from the normal to the ab plane, with a harmonic mean of 30.1."]}, "run_times": {"this_property": ["Our DFT code, r²SCAN single point with band energies, 29 runs (18 atoms, 288 k-points, spin-polarised): from 73 s (bands at 122 k-points) to 3.1 min (bands at 509 k-points) on 16 vCPUs (AMD EPYC), summing to 65 min.", "BoltzTraP2, band interpolation and Boltzmann transport, 4 runs (18 atoms, 16 bands): from 5 s (122 irreducible k-points) to 35 s (2,578 irreducible k-points) on 4 vCPUs (AMD EPYC), summing to 53 s.", "BoltzTraP2, band interpolation and Boltzmann transport (18 atoms, 16 bands, 8,152 irreducible k-points): 3.9 min on 32 vCPUs (AMD EPYC).", "Together these used 19 vCPU-hours."]}}